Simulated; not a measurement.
{"formula": "Ba2IrO4", "space_group": "P4/mmm", "property": "magnetic ground state among collinear orders", "method": {"name": "r²SCAN", "program": "dft", "known_error": "On insulators without a U in our tests, it told rightly whether a magnet has a net moment or is an antiferromagnet in 124 of 135, missed measured ordered moments by 0.4 μB on average, and gave an order to 9 of 22 that really have none. Its competing phases and elements may have used one too. Put on one zero, their energies agreed within 0.13 meV per atom in nine of ten, but about one magnetic run in fifty ended in another state."}, "notes": ["The moments are spins alone, and a site's is that within a sphere whose radius is about 0.4 of its atom's shortest bond. That holds only a third to three quarters of a 4d or 5d ion's spin.", "The values with spin–orbit coupling rest on a further run, with no atom moved and the spins started along c. All the others leave it out.", "With spin–orbit coupling a gap in r²SCAN is usually too narrow, so it needn't be nearer the real one than the gap without.", "The magnetic orders were compared without spin–orbit coupling, which is strong on Ir, and can change which is lowest."], "caution": "Some of these results are doubtful; see the notes after them.", "structure": {"cell": {"a": 6.075, "c": 3.635}, "sites": [["Ba", "2e", 0, 0.5, 0.5], ["Ir", "1a", 0, 0, 0], ["O", "4j", 0.2221, 0.2221, 0]], "relaxed_in": "r²SCAN", "starting_structure": "a calculated one from the Alexandria database"}, "values": {"magnetic_order": "antiferromagnetic", "kind_of_order_is_decided_in_this_method": true, "net_moment_μB_per_formula_unit": 0.0, "site_moments_μB": {"Ir": [1.16, -1.16], "O": [0.27, -0.27]}, "with_spin_orbit": {"sizes_of_spin_moments_μB": {"Ir": 1.11, "O": 0.26}}, "without_it_on_the_same_k_points": {"sizes_of_spin_moments_μB": {"Ir": 1.16, "O": 0.27}}, "list_of_orders": [{"order": "the ground state's order (spins opposed in all of the Ir–Ir pairs at 3.64 Å and none at 6.07 Å)", "energy_meV_per_magnetic_atom": -29}, {"order": "spins opposed in all of the Ir–Ir pairs at 3.64 Å and half at 6.07 Å", "energy_meV_per_magnetic_atom": -27}, {"order": "spins opposed in all of the Ir–Ir pairs at 3.64 Å and all at 6.07 Å", "energy_meV_per_magnetic_atom": -24}, {"order": "spins opposed in half of the Ir–Ir pairs at 3.64 Å and all at 6.07 Å", "energy_meV_per_magnetic_atom": -17.1}, {"order": "parallel spins", "energy_meV_per_magnetic_atom": 0}]}, "ground_state": {"method": "r²SCAN", "program": "dft", "energy_above_hull_meV_per_atom": 20}, "notes_on_the_results": {"notes": ["By their coarse meshes of k-points, the list's energies can be several meV off.", "Another structure of this formula, one built by analogy with a form of Sr₂IrO₄, in space group I4_1/acd, lies 8 meV per atom below the crystal.", "Another structure of this formula, one from the Materials Project in space group I4/mmm, lies 6 meV per atom below the crystal.", "Spins are opposed in all of the Ir–Ir pairs at 3.64 Å. The spins form alternating (001) layers, 3.6 Å apart.", "This is the lowest state found from nine collinear starts. The list's distances and energies, per Ir, are from rougher runs with fewer k-points, on the structure relaxed from parallel spins. With the full k-points, and relaxed only where that promised a gain, this state lies 29 meV per Ir below parallel spins. Relaxing this order promised next to no gain, so its structure is the one to which the parallel start relaxed. The list leaves out further states, from −15.6 up.", "Without a U, the gap in r²SCAN of a compound with moments on an open d shell can be several times too narrow."]}}